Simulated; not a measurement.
{"formula": "TaMo", "space_group": "Pm-3m", "property": "plasma frequency and Fermi velocity", "method": {"name": "r²SCAN", "program": "The DFT code and BoltzTraP2 26.3.1", "known_error": "In our tests on 28 metals, its plasma frequencies missed the measured ones by 13% in the median and were mostly too high, most of all in the magnets Fe and FeSn, at 1.7 and 2.6 times the measured."}, "notes": ["BoltzTraP2 interpolated the bands from 231 irreducible k-points. The sums over the Fermi surface are at 300 K, without spin–orbit coupling. The plasma frequency is Drude's, unscreened. All electrons are taken to have one mean free path λ, which isn't calculated. Correlations that make electrons heavier are left out."], "values": {"plasma_frequency_eV": 8.08, "rms_fermi_velocity_1e5_m_per_s": 8.66, "resistivity_times_mean_free_path_1e-16_ohm_m2": 6.88}, "structure": {"cell": {"a": 3.215}, "sites": [["Ta", "1a", 0, 0, 0], ["Mo", "1b", 0.5, 0.5, 0.5]], "relaxed_in": "r²SCAN", "starting_structure": "a calculated one from the Open Quantum Materials Database"}, "ground_state": {"method": "r²SCAN", "program": "dft", "energy_above_hull_meV_per_atom": 0, "magnetic_order": "none"}, "notes_on_the_results": {"notes": ["On their own k-mesh, these sums have 0.55 states per eV and atom at the Fermi level."]}, "run_times": {"this_property": ["r²SCAN single point with band energies, 3 runs (2 atoms, 1,372 k-points): from 4 s (bands at 91 k-points) to 5 s (bands at 320 k-points) on 4 vCPUs (AMD EPYC), summing to 14 s.", "BoltzTraP2, band interpolation and Boltzmann transport, 2 runs (2 atoms, 3 bands): 8 s (231 irreducible k-points) and 9 s (91 irreducible k-points) on 4 vCPUs (Intel Xeon).", "Together these used 2.1 vCPU-minutes."]}}